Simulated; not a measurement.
{"series": "Core levels after adsorption of compounds of Hf on 4H-SiC(0001), with one OH on each top Si atom", "what_changes": "the ligands", "about": "These values are gathered from the members' own records, and the series may have further members that aren't given here. A pair of members is compared in the methods that have both. The methods disagree on it if two put it in opposite orders, each by more than any stated margin, and it's otherwise too close to tell if one is within that margin. Signs are counted likewise. A percentage is null where the mean size is within the margin. Agreement between methods doesn't show that they're right.", "quantities": [{"quantity": "Hf 4f7/2 binding energy from the clean face's vacuum level, in eV", "methods_and_checks": ["Plane-wave PAW DFT in VASP 6.6.1, as the difference of total energies with and without a core hole, corrected on a surface for the hole's periodic images. Each functional takes the same structure, which r²SCAN+rVV10 in our DFT code relaxed, mostly from a learned potential's proposal. Each element's binding energies are tied to one measured line, so the functionals' agreement on their size shows little, and it's their changes between members that test them. The runs have a frozen core, and on our test molecules r²SCAN's 2p shifts of Al, Si, P and S were on average 6 to 7% larger than all-electron PySCF's, by up to 0.6 eV, and some metals' were off by as large a share or more. A small shift whose initial- and final-state parts nearly cancel can be off by a larger one. A member with unlike atoms of an element gives the sort that its note names. Unless the quantity names an element, that atom can be of another element from one member to the next, as the one that binds comes first. Outside metals each face has its own zero, its vacuum level, so a change of binding energy between faces includes that of their potentials, and spectra wouldn't show it as it stands. Members can differ in their site and coverage, and their own records have the known errors."], "members": [{"member": "HfF4", "note": "4f7/2 of Hf in HfF4, bonded to 4 F, and to 3 O of the surface; its sort is unchecked against measurements", "r²SCAN": 22.02, "HSE06": 22.04, "PBEsol": 21.62}, {"member": "HfBr4", "note": "4f7/2 of Hf in HfBr4, bonded to 4 Br, and to 3 O of the surface; its own record has a doubt; its sort is unchecked against measurements", "r²SCAN": 21.79, "HSE06": 21.81, "PBEsol": 21.39}, {"member": "HfI4", "note": "4f7/2 of Hf in HfI4, bonded to 4 I, and to 3 O of the surface; its sort is unchecked against measurements", "r²SCAN": 21.68, "HSE06": 21.73, "PBEsol": 21.33}, {"member": "Hf(OMe)4", "note": "4f7/2 of Hf in Hf(OMe)4, bonded to 4 O, and to 3 O of the surface; its sort is unchecked against measurements", "r²SCAN": 20.97, "HSE06": 20.99, "PBEsol": 20.62}], "agreement": {"margin": 0.1, "all methods": {"on_each_member's_sign": {"agree": 4, "disagree": 0}, "on_each_pair's_order": {"agree": 5, "disagree": 0, "too_close_to_tell": 1}}, "HSE06 against r²SCAN": {"on_each_member's_sign": {"agree": 4, "disagree": 0}, "on_each_pair's_order": {"agree": 5, "disagree": 0, "too_close_to_tell": 1}, "mean_difference": 0.0275, "mean_absolute_difference_as_percent_of_the_mean_size": 0.1, "mean_absolute_difference_in_changes_between_members_as_percent_of_their_mean_size": 2.8}, "PBEsol against r²SCAN": {"on_each_member's_sign": {"agree": 4, "disagree": 0}, "on_each_pair's_order": {"agree": 5, "disagree": 0, "too_close_to_tell": 1}, "mean_difference": -0.375, "mean_absolute_difference_as_percent_of_the_mean_size": 1.7, "mean_absolute_difference_in_changes_between_members_as_percent_of_their_mean_size": 6.1}}}, {"quantity": "shift of the named atom's line from the free molecule's, in eV", "methods_and_checks": ["Plane-wave PAW DFT in VASP 6.6.1, as the difference of total energies with and without a core hole, corrected on a surface for the hole's periodic images. Each functional takes the same structure, which r²SCAN+rVV10 in our DFT code relaxed, mostly from a learned potential's proposal. Each element's binding energies are tied to one measured line, so the functionals' agreement on their size shows little, and it's their changes between members that test them. The runs have a frozen core, and on our test molecules r²SCAN's 2p shifts of Al, Si, P and S were on average 6 to 7% larger than all-electron PySCF's, by up to 0.6 eV, and some metals' were off by as large a share or more. A small shift whose initial- and final-state parts nearly cancel can be off by a larger one. A member with unlike atoms of an element gives the sort that its note names. Unless the quantity names an element, that atom can be of another element from one member to the next, as the one that binds comes first. Outside metals each face has its own zero, its vacuum level, so a change of binding energy between faces includes that of their potentials, and spectra wouldn't show it as it stands. Members can differ in their site and coverage, and their own records have the known errors."], "members": [{"member": "HfF4", "note": "4f7/2 of Hf in HfF4, bonded to 4 F, and to 3 O of the surface; counted from free HfF4's Hf bonded to 4 F; its sort is unchecked against measurements", "r²SCAN": -3.19, "HSE06": -3.24, "PBEsol": -3.23}, {"member": "HfBr4", "note": "4f7/2 of Hf in HfBr4, bonded to 4 Br, and to 3 O of the surface; counted from free HfBr4's Hf bonded to 4 Br; its own record has a doubt; its sort is unchecked against measurements", "r²SCAN": -2.09, "HSE06": -2.06, "PBEsol": -2.1}, {"member": "HfI4", "note": "4f7/2 of Hf in HfI4, bonded to 4 I, and to 3 O of the surface; counted from free HfI4's Hf bonded to 4 I; its sort is unchecked against measurements", "r²SCAN": -1.61, "HSE06": -1.6, "PBEsol": -1.63}, {"member": "Hf(OMe)4", "note": "4f7/2 of Hf in Hf(OMe)4, bonded to 4 O, and to 3 O of the surface; counted from free Hf(OMe)4's Hf bonded to 4 O; its sort is unchecked against measurements", "r²SCAN": -0.56, "HSE06": -0.56, "PBEsol": -0.58}], "agreement": {"margin": 0.1, "all methods": {"on_each_member's_sign": {"agree": 4, "disagree": 0}, "on_each_pair's_order": {"agree": 6, "disagree": 0}}, "HSE06 against r²SCAN": {"on_each_member's_sign": {"agree": 4, "disagree": 0}, "on_each_pair's_order": {"agree": 6, "disagree": 0}, "mean_difference": -0.0025, "mean_absolute_difference_as_percent_of_the_mean_size": 1.2, "mean_absolute_difference_in_changes_between_members_as_percent_of_their_mean_size": 3.0}, "PBEsol against r²SCAN": {"on_each_member's_sign": {"agree": 4, "disagree": 0}, "on_each_pair's_order": {"agree": 6, "disagree": 0}, "mean_difference": -0.0225, "mean_absolute_difference_as_percent_of_the_mean_size": 1.2, "mean_absolute_difference_in_changes_between_members_as_percent_of_their_mean_size": 1.1}}}]}